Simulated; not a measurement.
{"formula": "Na2ZrBr6", "space_group": "P-31m", "property": "one free layer's structure and bands, and the energy to peel it off the crystal", "method": {"name": "r²SCAN+rVV10, with HSE06 for the gap that is marked so", "program": "dft", "known_error": "In our tests its exfoliation energies lay within the wide scatter of measurements for three crystals and 35% under the one measurement for a fourth, the gaps of 11 monolayers were on average a fifth narrower than tunnelling spectra give on a substrate (which itself narrows them), and the ionisation energies of three dichalcogenides were within 0.15 eV of the usual values on a substrate, so that with the narrow gaps their affinities came out 0.4 to 0.6 eV too large, while wide-gap BN's ionisation energy was 1.5 eV too small. Those tests were all without HSE06."}, "notes": ["The layer's values leave out spin–orbit coupling.", "The shortest contact between the crystal's layers is Br–Br.", "The layer was relaxed with about 14 Å of vacuum between its images, keeping its symmetry, and wasn't tested for distortions or unstable vibrations. Its cell is converged to about 0.3% by its stress, with any steps made between relaxations in fixed cells.", "The space group and the ground state are the bulk crystal's, as are the sizes of the errors in the later notes, though their warnings about the method hold for the layer too.", "The remaining notes are on the crystal's structure and ground state.", "The gap of a halide in r²SCAN+rVV10 is typically 25 to 35% too narrow, by our tests."], "caution": "Some of these results are doubtful; see the notes after them.", "values": {"exfoliation_energy_meV_per_Å2": 9.8, "exfoliation_energy_meV_per_atom": 47, "exfoliation_energy_from_a_better_stacking_meV_per_Å2": 10.4, "layer_band_gap_eV": 3.42, "layer_gap_is_direct": null, "layer_least_direct_gap_eV": 3.45, "layer_least_direct_gap_at": "M", "layer_band_gap_hse06_eV": 4.2, "layer_ionisation_energy_eV": 7.78, "layer_electron_affinity_eV": 4.36, "layer_magnetic_order": "none", "layer_thickness_between_outermost_nuclei_Å": 3.09, "layer_strain_when_freed_percent": 0.4, "layer_spacing_in_the_crystal_Å": 6.29, "shortest_contact_between_layers_Å": 3.86}, "structure": {"free_layer": {"layer_group_in_its_standard_setting": "p-31m", "cell": {"a": 7.107, "b": 7.107, "gamma": 120.0}, "columns": ["element", "x", "y", "height_Å"], "atoms": [["Na", 0.3333, 0.6667, 0.0], ["Na", 0.6667, 0.3333, 0.0], ["Zr", 0.0, 0.0, 0.0], ["Br", 0.0, 0.3017, -1.543], ["Br", 0.3018, 0.0, -1.543], ["Br", 0.6983, 0.6983, -1.543], ["Br", 0.0, 0.6983, 1.543], ["Br", 0.3018, 0.3017, 1.543], ["Br", 0.6983, 0.0, 1.543]], "relaxed_in": "r²SCAN+rVV10"}, "bulk_crystal": {"cell": {"a": 7.079, "c": 6.291}, "sites": [["Na", "2c", "1/3", "2/3", 0], ["Zr", "1a", 0, 0, 0], ["Br", "6k", 0.3031, 0, 0.2453]], "relaxed_in": "r²SCAN+rVV10", "starting_structure": "a guess, made by putting other elements into another crystal's structure, and relaxing or resizing it with learned potentials"}}, "ground_state": {"method": "r²SCAN+rVV10", "program": "dft", "energy_above_hull_meV_per_atom": 0, "magnetic_order": "none"}, "notes_on_the_results": {"notes": ["By an estimate from runs of rigid layers, the crystal would gain 0.7 meV/Å² by sliding its layers to another stacking.", "The layer's gap comes out indirect, with its valence top at K and its conduction bottom at M, but by under 0.1 eV, too little for the method to settle.", "In HSE06, by the DFT code, at the same positions and without spin–orbit coupling, the layer's gap is 4.20 eV, direct or nearly so. The crystal's gap in HSE06 is 3.85 eV."]}, "run_times": {"this_property": ["r²SCAN+rVV10 single point, 8 runs (9 atoms): from 6 s to 13 s (both of those: 80 k-points) on 4 vCPUs (Intel Xeon), summing to 75 s.", "r²SCAN+rVV10 relaxation in a fixed cell, 3 runs (9 atoms, 16 k-points, cell with vacuum, 4 steps): 16 to 22 s each on 4 vCPUs (Intel Xeon), summing to 60 s.", "r²SCAN+rVV10 single point with band energies, 2 runs (9 atoms, 16 k-points, cell with vacuum): 7 s (bands at 28 k-points) and 13 s (bands at 39 k-points) on 16 vCPUs (Intel Xeon).", "HSE06 single point with band energies, 2 runs (9 atoms): 22 s (12 k-points, bands at 3 k-points, cell with vacuum) and 26 s (3×3×3 k-mesh, bands at 4 k-points) on 16 vCPUs.", "Together these used 27 vCPU-minutes."]}}